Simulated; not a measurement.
{"molecule": "PFCl2", "what": "The cross section and rate for the ionisation of dichlorofluorophosphine by electrons, with its polarisability, in the gas", "formula": "Cl2FP", "about": "Each species is calculated as one molecule in vacuum, in its lowest form found. Molecules are chosen to fill series, and some have never been made.", "series": ["The ions of MFCl2, in the gas", "The ions of PCl2X, in the gas", "The ions of PFX2, in the gas", "The ions of PF₃₋ₙClₙ, in the gas", "The ions of PFClₙ, in the gas"], "method": {"structure": "The lowest form found of the neutral, a singlet, from starts that the learned potential OrbMol-v2 proposed. It was relaxed in ωB97X-D3(BJ), in PySCF.", "cross_section": "The binary-encounter-Bethe (BEB) model of Kim and Rudd (Phys. Rev. A 50, 3954), a formula with no fitted constant, on the binding and kinetic energies of Hartree–Fock orbitals from PySCF 2.15.1. Those are in def2-TZVP. The level with the largest share (94%) of the orbital that ωB97X-D3(BJ)'s ion lacks is moved to ωB97M-V's vertical ionisation energy, as is any that lies above that, and the others keep Hartree–Fock's energies, which are often too deep. The rates depend strongly on those levels, so they're rougher than the peak. It's the total over all the ions that a collision gives, but leaves out excitation followed by autoionisation. Orbitals of like energies are listed together. Atoms beyond Ne have that basis uncontracted, and SBKJC core potentials, after Huo and Kim (Chem. Phys. Lett. 319, 576). Ionisation from those cores is left out.", "on_G₀W₀'s_levels": "The same sum, on ωB97X-D3(BJ)'s orbitals in that basis, with their binding energies from PySCF's G₀W₀ (density-fitted, by analytic continuation), and with no level moved. Each estimates a band of the photoelectron spectrum, without spin–orbit coupling, though beyond about 20 eV a real band often breaks up into satellites. Levels that DFT puts deeper than 40 eV only keep DFT's energies, and are marked so. A level's make-up is Löwdin's, in the free atoms' orbitals.", "dipole_and_polarisability": "ωB97M-V without its VV10 term, in PySCF, with all electrons in x2c-TZVPPall and diffuse functions. The polarisability is the electronic part alone, from the dipole in small static fields."}, "checks_against_measurements": ["On 13 measured peak cross sections of main-group molecules (etchants, CO2 and halides of Si, Ga, Ge and Sn), BEB on Hartree–Fock's levels is off by a mean of 1.54 Å² (20.6%), and it misses the limits that were set beforehand (20% in values, 50% in their differences, and 85% of those with the right sign). Its mean signed error is -9.8%, and its largest is 3.71 Å². Its differences between related molecules are 38% off, and 10 of the 11 that are clearly not zero have the right sign. On those 13, BEB on G₀W₀'s levels is off by 22.7%, and misses the limits too. On 7 more (alcohols, oxides of nitrogen and C2H2), which are too few to judge, the two are off by 12.5% and 20.6%, or 16.1% and 19.5% with a rough value for SiMe4.", "The rates, and the cross sections away from the peak, aren't checked.", "On 240 measured photoelectron bands up to 20 eV, of 50 small closed-shell molecules with no metal (matched in order), G₀W₀ is off by a mean of 0.24 eV (1.6%) and at most 1.0 eV, which passes the limit of 3% that was set beforehand. On 58 measured first bands of closed shells, many with heavy atoms, G₀W₀ is off by a mean of 0.15 eV (1.3%) and at most 0.5 eV, which passes the limit of 3% that was set beforehand. Radicals' aren't checked.", "On 16 measured polarisabilities (of hydrides, halides, three metallocenes and OsO4), ωB97M-V is off by a mean of 0.31 Å³ (3.6%), which passes the limit of 6% that was set beforehand, as do its trends. Its mean signed error is -2.2%, and its largest is 0.93 Å³. Its differences between related molecules are 11% off, and 23 of the 23 that are clearly not zero have the right sign."], "vertical_ionisation_energy_eV": {"ωB97M-V": 10.82, "PBE0-D3(BJ)": 10.68, "r²SCAN-D4": 10.54, "B2GP-PLYP-D3(BJ)": 10.77, "CCSD(T)": 10.88}, "Hartree–Fock_orbitals_[binding_eV,kinetic_eV,electrons]": [[11.2, 25.5, 2, "moved to the ionisation energy"], [12.8, 25.3, 2], [13.3, 25.6, 2], [13.9, 26.0, 2], [14.8, 23.7, 2], [15.7, 30.6, 2], [18.8, 42.9, 2], [19.8, 74.2, 4], [23.4, 50.3, 2], [30.4, 15.1, 2], [31.7, 14.5, 2], [45.0, 100.1, 2], [716.8, 1013.4, 2]], "BEB_cross_section_Å²": {"12 eV": 0.147, "15 eV": 0.909, "20 eV": 2.94, "30 eV": 6.05, "50 eV": 8.77, "70 eV": 9.44, "100 eV": 9.28, "200 eV": 7.45, "500 eV": 4.41, "1000 eV": 2.69}, "its_peak": {"eV": 78, "Å²": 9.47}, "BEB_rate_coefficient_for_Maxwellian_electrons_m³_per_s": {"kT = 2 eV": {"value": 1.3e-16, "with_the_methods'_highest_and_lowest_ionisation_energies": [1.3e-16, 1.5e-16]}, "kT = 3 eV": {"value": 1.3e-15, "with_the_methods'_highest_and_lowest_ionisation_energies": [1.3e-15, 1.4e-15]}, "kT = 5 eV": {"value": 1e-14, "with_the_methods'_highest_and_lowest_ionisation_energies": [1e-14, 1.1e-14]}, "kT = 10 eV": {"value": 5.9e-14, "with_the_methods'_highest_and_lowest_ionisation_energies": [5.9e-14, 6.1e-14]}}, "on_G₀W₀'s_levels": {"G₀W₀_levels_[binding_eV,kinetic_eV,electrons,make-up]": [[10.9, 28.0, 2, "44% Cl 3p, 27% P 3p"], [12.1, 25.7, 2, "99% Cl 3p"], [12.5, 27.3, 2, "96% Cl 3p"], [13.1, 29.1, 2, "86% Cl 3p"], [13.8, 27.5, 2, "76% Cl 3p"], [14.7, 40.5, 2, "61% Cl 3p, 25% F 2p"], [17.3, 64.1, 4, "70% F 2p"], [17.5, 52.5, 2, "47% F 2p, 28% Cl 3p"], [21.0, 43.6, 2, "36% F 2p, 26% P 3s"], [25.7, 15.2, 2, "86% Cl 3s"], [27.1, 15.1, 2, "70% Cl 3s"], [38.5, 99.1, 2, "83% F 2s"], [674.9, 1012.8, 2, "100% F 1s", "DFT's"]], "BEB_cross_section_Å²": {"12 eV": 0.124, "15 eV": 1.18, "20 eV": 3.48, "30 eV": 6.91, "50 eV": 9.85, "70 eV": 10.5, "100 eV": 10.3, "200 eV": 8.23, "500 eV": 4.85, "1000 eV": 2.94}, "its_peak": {"eV": 76, "Å²": 10.5}, "BEB_rate_coefficient_for_Maxwellian_electrons_m³_per_s": {"kT = 2 eV": 1.6e-16, "kT = 3 eV": 1.6e-15, "kT = 5 eV": 1.2e-14, "kT = 10 eV": 6.8e-14}, "agreement": "Its first level, at 10.92 eV, is 1% above ωB97M-V's vertical ionisation energy. Its peak is 11% above that on Hartree–Fock's levels, and its rate at kT = 3 eV is 19% above theirs."}, "in_ωB97M-V": {"dipole_moment_D": 0.79, "mean_polarisability_Å³": 8.17}, "atoms_in_ωB97X-D3(BJ)_Å": "P 0.000 0.000 0.000; F 1.330 -0.740 -0.437; Cl 0.773 1.860 0.312; Cl -0.107 -0.670 1.922", "run_times": ["ωB97X-D3(BJ) relaxations of a neutral species, with its vibrations, and its single points in four functionals and with spin–orbit coupling, and its ions at that structure, its Hartree–Fock orbitals and its dipole in small fields, in PySCF (4 atoms): 111 s on 4 vCPUs (AMD EPYC).", "ωB97X-D3(BJ) single points of a neutral and its cation, with the neutral's Hartree–Fock orbitals and G0W0 levels, in PySCF (4 atoms): 34 s on 4 vCPUs (AMD EPYC)."]}